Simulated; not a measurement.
{"formula": "BeSnAsP", "space_group": "I2_12_12_1", "property": "point defect", "of": {"defect": "O on P's site"}, "method": {"name": "HSE06 supercell at one k-point, with the atoms held where r²SCAN left them after a search in PBEsol, and corrected for its size", "program": "VASP 6.6.1, with our DFT code for the band gap and the permittivities, and pydefect 0.10.1 for the correction"}, "notes": ["Charges from +1 to −3 were calculated, in a supercell of 48 atoms whose images lie 10.3 Å apart. There, at one mean-value k-point, away from Γ, VASP relaxed 20 defect structures with PBEsol, and then, with r²SCAN, the best at each charge that the defect held. A relaxation stops, often at its first step in the second functional, once it is predicted to gain under 4 meV more in the first or 8 meV in the second, and that gain is counted. One that runs out of steps may have up to 50 meV left. The size correction (after Kumagai and Oba) uses a static permittivity of 12.4 to 12.6 by axis.", "Only the nearest neighbours are listed, so longer bonds may be left out."], "caution": "Some of these results are doubtful; see the notes after them.", "structure": {"cell": {"a": 5.509, "b": 5.508, "c": 11.087}, "sites": [["Be", "4c", 0, 0.25, 0.1321], ["Sn", "4c", 0, 0.25, 0.6268], ["As", "4b", 0.25, 0.443, 0], ["P", "4a", 0.2026, 0, 0.25]], "relaxed_in": "r²SCAN", "starting_structure": "a calculated one from the Open Quantum Materials Database"}, "values": {"host_band_gap_eV": 1.38, "stable_charges": [1, -1, -2], "further_charges_may_be_stable": true, "transition_levels": [{"charges": "+1/-1", "above_valence_band_eV": 0.2, "below_conduction_band_eV": 1.18}, {"charges": "-1/-2", "above_valence_band_eV": 1.27, "below_conduction_band_eV": 0.11}]}, "ground_state": {"method": "r²SCAN", "program": "our DFT code", "energy_above_hull_meV_per_atom": 8, "magnetic_order": "none"}, "notes_on_the_results": {"notes": ["VASP then ran HSE06 on five of the defect's structures and on the perfect cell, with the atoms held. Those are the states that were stable in r²SCAN or might become so, and the hybrid hasn't tested any other charge. The valence-band top is the perfect cell's highest level, moved by r²SCAN's step from its k-point to the true top, and the gap of 1.4 eV is HSE06's by our DFT code. These values leave out spin–orbit coupling, which narrows the ground state's gap by 0.04 eV.", "As the Fermi level rises through the gap, the defect's charge goes from +1 to −1, then −2. (+1/−1) lies 0.20 eV above the valence-band top and 1.18 eV below the conduction-band bottom. It takes more than one electron at once, but there the charge 0 lies 0.06 eV higher, so near that a negative U isn't shown. (−1/−2) lies 1.27 eV above the valence-band top and 0.11 eV below the conduction-band bottom.", "Counting from the valence-band top, the study from r²SCAN's energies, in the same gap, has (+1/−1) at 0.15 eV; (−1/−2) at 1.21 eV.", "At a charge of +1, it has 2 Be at 1.64 Å and 1 Sn at 2.33 Å, where P had 2 Be at 2.20 Å and 2 Sn at 2.54 Å (of which 1 Sn is now 3.04 Å away), and lies 0.3 Å off the site. At a charge of −1, it has 2 Be at 1.53 Å, where P had 2 Be at 2.20 Å and 2 Sn at 2.54 Å (of which 2 Sn are now 2.82 Å away), and lies 0.8 Å off the site. At a charge of −2, with one unpaired electron and 63% of the atoms' spin on two Sn and two As, it has 2 Be at 1.52 Å, where P had 2 Be at 2.20 Å and 2 Sn at 2.54 Å (of which 2 Sn are now 2.89 Å away), and lies 0.9 Å off the site.", "That near the conduction-band bottom, and at so high a charge, (−1/−2) may not lie in the gap at all, given the error of the correction for the cell's size.", "The remaining notes are on the crystal's structure and ground state.", "At its size, the gap in r²SCAN is typically 20 to 40% too narrow, by our tests, and can be under half the real one."], "on_the_method": {"known_error": "Twenty donors' levels were 0.13 eV from measured ones on average, but the eight deeper than 0.1 eV were 0.3 off and the worst 1.2."}}, "run_times": {"this_property": ["Our DFT code, r²SCAN single point (8 atoms, 48 k-points): 8 s on 4 vCPUs (AMD EPYC).", "Our DFT code, HSE06 single point with band energies (8 atoms, 5×5×5 k-mesh, bands at 4 k-points): 99 s on 16 vCPUs (AMD EPYC).", "Our DFT code, r²SCAN single point with band energies (8 atoms, 128 k-points, bands at 4 k-points): 10 s on 4 vCPUs (AMD EPYC).", "Our DFT code, r²SCAN DFPT Γ-point phonons, permittivity and Born charges with their ground state (8 atoms, 128 k-points, 432-point k-mesh for the density and further k-points of its own for the field's response): 3.2 min on 16 vCPUs (AMD EPYC).", "pydefect, finite-size charge corrections, 27 runs: 1 to 3 s each on 4 vCPUs, summing to 55 s.", "Its runs, timed or not, include those on the perfect crystal, and the semilocal search for the defect's structures."]}}